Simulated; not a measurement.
{"formula": "SrCu3Si", "space_group": "P4/nmm", "property": "plasma frequency and Fermi velocity", "method": {"name": "r²SCAN", "program": "The DFT code and BoltzTraP2 26.3.1", "known_error": "In our tests on 28 metals, its plasma frequencies missed the measured ones by 13% in the median and were mostly too high, most of all in the magnets Fe and FeSn, at 1.7 and 2.6 times the measured."}, "notes": ["BoltzTraP2 interpolated the bands from 5032 irreducible k-points. The sums over the Fermi surface are at 300 K, without spin–orbit coupling. The plasma frequency is Drude's, unscreened. All electrons are taken to have one mean free path λ, which isn't calculated. Correlations that make electrons heavier are left out."], "structure": {"origin_choice": 2, "cell": {"a": 5.948, "c": 4.95}, "sites": [["Sr", "2a", 0.75, 0.25, 0], ["Cu", "2c", 0.25, 0.25, 0.2185], ["Cu", "4e", 0, 0, 0.5], ["Si", "2c", 0.25, 0.25, 0.7263]], "relaxed_in": "r²SCAN", "starting_structure": "a calculated one, made by putting other elements into a structure from the Materials Project or the Crystallography Open Database and relaxing it with the learned potential PET-OMat"}, "values": {"plasma_frequency_eV": 5.22, "rms_fermi_velocity_1e5_m_per_s": 5.92, "resistivity_times_mean_free_path_1e-16_ohm_m2": 11.8, "lowest_plasma_frequency_eV": 4.6, "highest_plasma_frequency_eV": 6.28, "resistivity_times_mean_free_path_along_best_axis_1e-16_ohm_m2": 9.05, "resistivity_times_mean_free_path_along_worst_axis_1e-16_ohm_m2": 13.9}, "ground_state": {"method": "r²SCAN", "program": "dft", "energy_above_hull_meV_per_atom": 57, "magnetic_order": "none"}, "notes_on_the_results": {"notes": ["The plasma frequency is 4.60 eV in the ab plane and 6.28 along c, with a root mean square of 5.22. On their own k-mesh, these sums have 0.52 states per eV and atom at the Fermi level.", "The resistivity times λ is 13.9 × 10⁻¹⁶ Ω m² in the ab plane and 9.05 along c, with a harmonic mean of 11.8."]}, "run_times": {"this_property": ["r²SCAN single point with band energies (10 atoms, 250 k-points, bands at 58 k-points): 19 s on 4 vCPUs (AMD EPYC).", "r²SCAN single point with band energies, 15 runs (10 atoms, 250 k-points): from 11 s (bands at 294 k-points) to 26 s (bands at 936 k-points) on 16 vCPUs (AMD EPYC), summing to 4.5 min.", "BoltzTraP2, band interpolation and Boltzmann transport, 5 runs (10 atoms, 4 bands): from 6 s (58 irreducible k-points) to 34 s (1,872 irreducible k-points) on 4 vCPUs (AMD EPYC), summing to 67 s.", "BoltzTraP2, band interpolation and Boltzmann transport (10 atoms, 4 bands, 5,032 irreducible k-points): 2.4 min on 32 vCPUs (AMD EPYC).", "Together these used 2.5 vCPU-hours."]}}